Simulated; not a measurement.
{"what": "Modifying a surface, as before an etch: O replaced by 2 Cl, on bare tetragonal SrTiO₃(001), SrO-ended", "coverage": "3 exchanges in the cell, which is 2.5 per nm², or 3/4 for each (1×1) cell of the unreconstructed face (a tetragonal cell, with twice the cubic one's area)", "series": "The coverage changes, through 1, 3, 6 and 9 in the cell.", "method": "Plane-wave PAW DFT in our DFT code, with a smooth cutoff centred on 570 eV, a Γ-centred 2×2 mesh, a dipole correction, and Gaussian smearing of 0.02 eV, extrapolated to zero. Slabs and gases were relaxed in r²SCAN+rVV10. RPBE, rev-vdW-DF2 and HSE06 are single points on the r²SCAN+rVV10 structures and lattice, and of those only rev-vdW-DF2 has dispersion. The cell keeps the untreated lattice, so a modified layer can be strained. Energies have no zero-point, thermal or spin–orbit terms, and none is a barrier. Each slab's energy had a search for lower electronic states, spin-polarised ones included (a lighter one in HSE06). Each gas is the lowest of a few shapes, in each functional's own lowest spin, which needn't be the measured ground state.", "starting_surface": "Sr₂₄Ti₁₆O₅₆, over 121.1 Å². The slab was cut from the bulk crystal, with 5 planes, of which the lowest 2 are held. Its back is bare and relaxed. This slab is the plain cut of the crystal's low-temperature form, and leaves out any reconstruction of the real face.", "search": "Basin hopping with short anneals, on the learned potentials PET-MAD-XS and PET-MAD-S (1.6), which have no spin, tried 6,039 structures, with the added atoms on the surface, in its bonds and beneath it. From the lowest, 400 more were tried on another learned potential. The lowest structures at a lower coverage (repeated at other sites) and with other added elements were also tried here, first on a learned potential. The surface's own atoms could move, but none was added or lost beyond the exchange, which fixes only the net composition. A structure didn't count if a molecule had come off, if two like added atoms had bonded, if one lay among the held atoms, or if it stood over 6 Å above the starting top. DFT calculated 20 of them and relaxed 15, with PET-MAD-S choosing the optimiser's steps. The lowest in this cell needn't be the real surface's form, nor one that it can reach.", "known_errors": "This surface's values haven't been checked against measurements. On elemental metals, r²SCAN+rVV10 overbound 14 measured adatoms by a mean 12% of their bonds (0.41 eV), and RPBE erred by 5%. Against nine measured enthalpies of reactions among main-group gases, the bare electronic energies were off by a mean 2% (0.16 eV) in r²SCAN+rVV10, 8% in RPBE, 5% in rev-vdW-DF2 and 2% in HSE06. Against four of tungsten's fluorides, which also lack spin–orbit coupling, r²SCAN+rVV10 overbound by a mean 7% (0.9 eV). Removal energies haven't been checked against measurements, and aren't etch rates. They can jump by several eV between coverages, with how well the hole heals. Of about 1,600 whose remaining atoms another calculation also reached, a fifth were over 10% lower with the rest in its lowest known form. RPBE's removal energies can be far below the others'. In one test each on Si, TiN and HfO₂, relaxing the slabs in RPBE at its own volume raised them by 1, 5 and 19% (up to 0.65 eV), which closed under a fifth of that difference. A second search, twice as hard and from another seed, ended over 0.05 eV a cell above or below the first in 3 of 78 plain overlayers, and in 33 of 76 rebuilt layers. Those 33 differed by a median 3% of the mean reaction energy (0.04 eV), and four by over 10%. On the same structures and one k-point, VASP differed from our DFT code by a mean 0.7% in both 173 reaction energies (0.01 eV) and 100 removal energies (0.03 eV). Lower structures can still have been missed. A rebuilt layer's shift of levels depends on the structure that its search ended in, which all the methods share. In 76 such layers a second search moved it by a mean 22% (0.24 eV) in r²SCAN+rVV10, and by up to 2 eV, with a change of sign. It moved 78 plain overlayers' shifts by a mean 4%, and seven of those by 0.05 to 0.5 eV.", "lowest_structure_in_r²SCAN+rVV10": "Back bonds broken in the cell, besides those of the atoms that were exchanged: 7. Added atoms that lie beneath a neighbour: 1. Atoms other than H, N, O, S and halogens that lie over 1.2 Å from the starting places that they best match: 1 Sr (up to 2.6 Å; 1 lifted by over 1.5 Å, and at most 2.2).", "reaction_energies_eV (negative is downhill)": [{"reaction": "O(surface) + 2 HCl(g) → 2 Cl(surface) + H₂O(g)", "mean_from_the_starting_surface": {"r²SCAN+rVV10": -3.12, "RPBE": -2.86, "rev-vdW-DF2": -2.9, "HSE06": -3.07}, "methods_on_its_sign": "they agree", "mean_from_1_to_3_in_the_cell": {"r²SCAN+rVV10": -2.87, "RPBE": -2.62, "rev-vdW-DF2": -2.67, "HSE06": -2.82}}, {"reaction": "O(surface) + Cl₂(g) → 2 Cl(surface) + 1/2 O₂(g)", "mean_from_the_starting_surface": {"r²SCAN+rVV10": -2.56, "RPBE": -2.31, "rev-vdW-DF2": -2.2, "HSE06": -2.41}, "methods_on_its_sign": "they agree"}], "taking_off_an_atom": {"about": "The energy to take one atom of the surface into the gas, alone or with ligands from within 5 Å. PET-MAD-S ranked up to 12 unlike atoms that have enough within that reach, mostly with only their own and the nearest others, and DFT relaxed what the easiest of those left behind. That had no further search, so each value is an upper bound on its reaction's energy in this cell. A lone atom was taken from a modified site. Bonds and moves are net changes, since a like atom can drop into the hole. Only these products were tried.", "from_this_surface": [{"leaves_as": "SrCl₂(g)", "its_unpaired_electrons_in_r²SCAN+rVV10": 0, "energy_eV": {"r²SCAN+rVV10": 3.8, "RPBE": 2.55, "rev-vdW-DF2": 3.54, "HSE06": 3.13}, "methods_on_the_sign": "they agree", "bonds_cut": {"Sr–O": 1, "Sr–Cl": 4}, "net_bonds_gained_by_the_rest": {"Sr–O": 3}, "its_ligands": "It had 2 of its 2 ligands already.", "atoms_tried": 8, "largest_move_of_the_rest_Å": 0.73}]}, "the_modified_layer": {"about": "All in r²SCAN+rVV10, as means over each group. For the surface's own atoms, two numbers are the values before and after the modification. Bonds are judged by distance. A back bond joins two of the starting surface's atoms, other than H and terminal groups, and counts as broken once it's 25% longer or another atom has gone into it. ICOHP (more negative for a stronger covalent bond, and not a bond energy) and the bond order ICOBI come from our DFT code's own, still provisional projection, and compare only between bonds of the same elements. Bader's charges are left out where their basins are in doubt. Löwdin's depend on the projection, and show only trends.", "added_atoms": [{"atoms": "2 Cl, bonded to 4 Sr and 1 Ti", "height_over_those_Å": 1.18, "Bader_charge_e": -0.82, "Löwdin_charge_e": -0.67, "Cl–Ti": {"length_Å": 2.883, "range_Å": [2.82, 2.94], "ICOHP_eV": -1.12, "ICOBI": 0.17}, "Cl–Sr": {"length_Å": 3.089, "range_Å": [3.0, 3.3], "ICOHP_eV": -0.67, "ICOBI": 0.09}}, {"atoms": "2 Cl, bonded to 2 Sr", "height_over_those_Å": 1.55, "Bader_charge_e": -0.82, "Löwdin_charge_e": -0.76, "Cl–Sr": {"length_Å": 2.805, "ICOHP_eV": -1.28, "ICOBI": 0.19}}, {"atoms": "1 Cl, bonded to 3 Sr", "height_over_those_Å": 1.77, "Bader_charge_e": -0.83, "Löwdin_charge_e": -0.74, "Cl–Sr": {"length_Å": 3.003, "range_Å": [2.86, 3.24], "ICOHP_eV": -0.93, "ICOBI": 0.14}}, {"atoms": "1 Cl, bonded to 4 Sr and 1 Ti, with at least one of those over 0.6 Å above it", "height_over_those_Å": 0.96, "Bader_charge_e": -0.83, "Löwdin_charge_e": -0.68, "Cl–Ti": {"length_Å": 2.972, "ICOHP_eV": -0.91, "ICOBI": 0.14}, "Cl–Sr": {"length_Å": 3.071, "range_Å": [2.96, 3.18], "ICOHP_eV": -0.69, "ICOBI": 0.09}}], "lowest_and_highest_added_atom_over_the_starting_top_Å": [0.74, 2.69], "mean_distance_to_the_nearest_like_added_atom_Å": {"Cl": 3.89}, "the_surface's_atoms": [{"atoms": "6 Sr, bonded to 2 Cl of the added atoms", "rise_Å": 0.12, "Bader_charge_e": [1.61, 1.62], "change_of_Löwdin_charge_e": -0.02, "back_bonds_an_atom": {"before": 6.7, "kept": 5.7, "lost_in_the_exchange": 1.0, "new": {"O": 0.7}}, "kept_back_bonds": {"to": "O", "length_Å": [2.662, 2.669], "ICOHP_eV": [-0.61, -0.61], "ICOBI": [0.085, 0.078]}}, {"atoms": "1 Sr, bonded to 3 Cl of the added atoms", "rise_Å": 0.67, "Bader_charge_e": [1.61, 1.64], "change_of_Löwdin_charge_e": -0.02, "back_bonds_an_atom": {"before": 7.0, "kept": 3.0, "broken": 2.0, "lost_in_the_exchange": 2.0, "new": {"O": 1.0}}, "kept_back_bonds": {"to": "O", "length_Å": [2.669, 2.765], "ICOHP_eV": [-0.62, -0.57], "ICOBI": [0.087, 0.076]}}, {"atoms": "1 lifted Sr, bonded to 4 Cl of the added atoms", "rise_Å": 2.24, "Bader_charge_e": [1.61, 1.64], "change_of_Löwdin_charge_e": -0.02, "back_bonds_an_atom": {"before": 6.0, "kept": 1.0, "broken": 5.0}, "kept_back_bonds": {"to": "O", "length_Å": [2.759, 2.449], "ICOHP_eV": [-0.73, -1.07], "ICOBI": [0.114, 0.145]}}, {"atoms": "3 Ti, bonded to 1 Cl of the added atoms", "rise_Å": -0.15, "Bader_charge_e": [2.32, 2.28], "change_of_Löwdin_charge_e": -0.02, "back_bonds_an_atom": {"before": 6.0, "kept": 5.0, "lost_in_the_exchange": 1.0}, "kept_back_bonds": {"to": "O", "length_Å": [1.957, 1.91], "ICOHP_eV": [-4.44, -5.1], "ICOBI": [0.62, 0.772]}}], "broken_back_bonds_in_the_cell": 7}, "levels_eV": {"about": "The edges are the highest filled and lowest empty levels on the mesh, from the vacuum over the top face. The whole slab's are often states of its untreated back, so the upper half's take only levels with a third or more of their weight above about the starting slab's middle, and can jump by 1 eV or more as a level crosses that share. They are a thin slab's, which may be surface states, and aren't the bulk's ionisation energy or electron affinity.", "edges": {"r²SCAN+rVV10": {"before": {"whole_slab": [-4.13, -1.73], "upper_half": [-4.13, -1.73]}, "after": {"whole_slab": [-6.87, -4.62], "upper_half": [-6.86, -4.24]}}, "HSE06": {"before": {"whole_slab": [-4.77, -1.25], "upper_half": [-4.77, -1.25]}, "after": {"whole_slab": [-7.58, -4.21], "upper_half": [-7.58, -3.82]}}}, "rise_of_the_vacuum_level_over_the_held_atoms'_potential": {"r²SCAN+rVV10": 2.93, "RPBE": 2.87, "rev-vdW-DF2": 2.78, "HSE06": 3.0}}, "other_structures": {"others_that_r²SCAN+rVV10_relaxed_to_within_0.01_to_0.2_eV_a_cell": 0, "some_with_other_sites_or_bonds (which needn't be the next lowest)": [{"r²SCAN+rVV10_energy_above_this_one_eV_a_cell": 0.29, "added_atoms": "3 Cl bonded to 4 Sr and 1 Ti; 2 Cl bonded to 2 Sr; 1 Cl bonded to 3 Sr. Broken bonds of the surface's own: 8."}, {"r²SCAN+rVV10_energy_above_this_one_eV_a_cell": 0.3, "added_atoms": "3 Cl bonded to 2 Sr; 3 Cl bonded to 4 Sr and 1 Ti. Broken bonds of the surface's own: 0."}]}, "structure": {"about": "Relaxed in r²SCAN+rVV10, in Cartesian Å, and without its 40 deepest atoms.", "cell": [[11.005, 0.0, 0.0], [0.0, 11.005, 0.0], [0.0, 0.0, 27.0]], "added": ["Cl 5.21 2.48 12.53", "Cl 1.48 0.67 12.47", "Cl 6.44 9.35 12.28", "Cl 2.85 8.34 10.73", "Cl 0.02 5.42 10.71", "Cl 8.44 2.71 10.57"], "others": ["Sr 4.15 0.00 11.88", "Sr 0.50 2.18 10.30", "Sr 8.09 10.81 9.90", "O 5.47 0.09 9.82", "O 5.53 5.55 9.81", "O 2.84 2.91 9.81", "O 8.33 8.23 9.79", "O 10.66 10.91 9.77", "Sr 10.95 8.39 9.75", "Sr 5.44 2.77 9.74", "Sr 2.89 5.42 9.74", "Sr 5.64 8.18 9.74", "Sr 8.19 5.59 9.70", "O 1.41 6.87 8.20", "Ti 2.74 2.69 8.01", "O 6.92 4.11 7.99", "Ti 5.40 10.99 7.99", "Ti 10.99 0.00 7.98", "O 6.95 1.40 7.98", "O 1.34 1.40 7.97", "O 4.10 6.92 7.96", "O 9.61 4.22 7.96", "O 9.72 6.89 7.95", "Ti 5.51 5.48 7.95", "O 6.86 9.62 7.93", "Ti 8.28 8.27 7.92", "O 1.39 4.19 7.91", "O 1.31 9.55 7.91", "O 4.11 9.58 7.86", "O 6.91 6.86 7.85", "O 4.14 4.16 7.83", "O 9.64 1.44 7.80", "O 4.18 1.44 7.78", "Ti 0.02 5.47 7.77", "Ti 2.72 8.27 7.76", "Ti 8.29 2.71 7.75", "O 9.58 9.64 7.74", "Sr 2.73 0.07 6.00", "Sr 0.07 2.67 5.98", "Sr 8.22 10.96 5.98", "Sr 5.56 8.27 5.97", "Sr 5.45 2.72 5.96", "O 0.05 5.55 5.96", "O 2.68 8.18 5.96", "Sr 2.83 5.41 5.96", "Sr 8.19 5.55 5.95", "Sr 10.94 8.34 5.94", "O 8.23 2.80 5.93", "O 5.54 0.00 5.92", "O 5.52 5.52 5.91", "O 2.70 2.76 5.90", "O 0.05 0.02 5.90", "O 8.25 8.21 5.89"]}, "run_times": ["r²SCAN+rVV10 relaxation of the starting surface in our DFT code, with other functionals' single points (96 atoms): 449 s on 16 vCPUs (AMD EPYC).", "r²SCAN+rVV10 relaxations of a gas in our DFT code, with other functionals' single points, 5 runs (2 to 3 atoms): 93 to 800 s each on 8 vCPUs (AMD EPYC).", "relaxations with the treatment undone, on the learned potential PET-MAD-S (1.6): 201 s on 16 vCPUs (Intel Xeon).", "HSE06 single points in our DFT code, from r²SCAN+rVV10's states (96 atoms): 1,074 s on 32 vCPUs (Intel Xeon).", "basin hopping on the learned potentials PET-MAD-XS and PET-MAD-S (1.6), 2 runs (99 atoms): 1,094 to 1,534 s each on 16 vCPUs (AMD EPYC).", "random changes to structures, with no calculation, 2 runs: 6 to 7 s each on 4 vCPUs (AMD EPYC).", "relaxations with a learned potential, and not DFT, 6 runs (99 atoms): 2 to 25 s each on one shared H100.", "r²SCAN+rVV10 relaxations of a coverage's candidates in our DFT code, with other functionals' single points (99 atoms): 7,694 s on 16 vCPUs (Intel Xeon).", "r²SCAN+rVV10 relaxations of the surfaces that products leave behind, in our DFT code, with other functionals' single points (96 atoms): 661 s on 16 vCPUs (Intel Xeon).", "HSE06 single points in our DFT code, from r²SCAN+rVV10's states (99 atoms): 71 s on one H100."]}